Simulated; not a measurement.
{"formula": "MnAsS", "space_group": "Pmn2_1", "property": "magnetic moments under pressure", "method": {"name": "r²SCAN, from cells of slightly less and more volume with the shape and atoms relaxed, at 0 K", "program": "dft", "known_error": "In our tests of r²SCAN on three strongly magnetic metals, the net moment's fall with pressure was within 12% of the measured one in two of them, but three times too small in YFe₂, and in 29 crystals whose d ln m/d ln V was 1 or more, another meta-GGA found no magnetic order in half, and typically differed by a factor of two in the rest."}, "notes": ["r²SCAN can give V, Cr or Mn moments that are too large, or that the real metal lacks, and may then make it far too soft. In one test, on ten metals in which a third or more of the atoms were of those elements and had at least 1 μB, three bulk moduli were 24 to 43% below the measured ones, and the rest within 18%.", "The remaining notes are on the crystal's structure and ground state.", "r²SCAN can give a metal moments that are too large, or that the real one lacks, and can choose the wrong order.", "r²SCAN's large moments on Mn made several metals' volumes over 5% too large in our tests."], "caution": "The crystal's structure or ground state is in some doubt; see the notes after the results.", "structure": {"cell": {"a": 3.696, "b": 4.997, "c": 6.098}, "sites": [["Mn", "2a", 0, 0.2307, 0], ["As", "2a", 0, 0.4391, 0.3862], ["S", "2a", 0, 0.0742, 0.615]], "relaxed_in": "r²SCAN", "starting_structure": "a calculated one from the Alexandria database"}, "values": {"log_moment_slope_with_log_volume": 0.69, "hydrostatic_bulk_modulus_GPa": 62.6}, "ground_state": {"method": "r²SCAN", "program": "dft", "energy_above_hull_meV_per_atom": 219, "magnetic_order": "antiferromagnetic"}, "notes_on_the_results": {"notes": ["With 2% less and more volume (steps of 0.02 in ln V), and the shape and atoms relaxed, in the same magnetic order, the pressure changes by +1.28 and −1.22 GPa, which is a bulk modulus of 62.6 GPa. Each 1% of volume changes a by 0.49%, b by 0.25% and c by 0.26%.", "The integral of the spin density's size, which is 1.48 μB per atom, changes by −1.41% when squeezed and by +1.33% when stretched, so d ln m/d ln V is 0.69.", "The remaining notes are on the crystal's structure and ground state.", "The crystal's relaxation moved far from the starting structure.", "Another structure of this formula, one built by analogy with a form of CoAsS, in space group Pca2_1, lies 10 meV per atom below the crystal."]}, "run_times": {"this_property": ["r²SCAN relaxation in a fixed cell, 6 runs (12 atoms, 384 k-points, spin-polarised): from 28 s (2 steps) to 58 s (4 steps) on 16 vCPUs (AMD EPYC), summing to 4.5 min."]}}